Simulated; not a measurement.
{"formula": "Lu2RuRh", "space_group": "Fm-3m", "property": "Bader charges", "method": {"name": "r²SCAN, with Bader's analysis of the density", "program": "our DFT code", "known_error": "In our tests on over 100 crystals, our DFT code's and VASP's mean charges of an element differed by 0.01 e in the median, and by about 0.3 e at most, in perchlorates, where our DFT code's match a calculation with all the electrons."}, "notes": ["A Bader charge is not an oxidation state: in a salt it's usually smaller, and in an alloy it also counts how the atoms share the space.", "Our own script averages the atoms' charges, and gives any maximum of the density on a bond between two like atoms of a non-metal or metalloid to those atoms.", "Electrons between the atoms, as in an electride, count as an atom's unless the density has a maximum there."], "values": {"mean_charges_e": {"Lu": 1.48, "Ru": -1.45, "Rh": -1.52}, "mean_basin_volumes_Å3": {"Lu": 13.7, "Ru": 23.0, "Rh": 22.8}}, "structure": {"cell": {"a": 6.639}, "sites": [["Lu", "8c", 0.25, 0.25, 0.25], ["Ru", "4a", 0, 0, 0], ["Rh", "4b", 0.5, 0.5, 0.5]], "relaxed_in": "r²SCAN", "starting_structure": "a calculated one from the Materials Project"}, "ground_state": {"method": "r²SCAN", "program": "our DFT code", "energy_above_hull_meV_per_atom": 0, "magnetic_order": "none"}, "run_times": {"this_property": ["Our DFT code, r²SCAN single point with Bader charges (4 atoms, 14×14×14 k-mesh): 13 s on 4 vCPUs (Intel Xeon)."]}}